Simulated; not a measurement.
{"formula": "Ba5SrAg3", "space_group": "C2/m", "property": "orbital make-up of the electronic states", "method": {"name": "r²SCAN, with Löwdin's projections of the states", "program": "our DFT code", "known_error": "In our tests on 61 crystals, our DFT code and VASP agreed within 0.05 eV on a centre and 1 point on a share nine times in ten, but another choice of orbitals often changes a share by 10 to 60% of itself, and typically moves a centre by 0.1 eV, or by 0.3 for an early metal's d and 0.7 for a metal's p."}, "notes": ["Our DFT code projects the states on free atoms' orbitals, made orthogonal by Löwdin's method, and our own script averages over energy, so counts and shares are approximate.", "A shell's centre is the mean energy of the middle 80% of its filled states, over all its element's atoms, and its marks are the means around their 10% and 90% points. Its count includes its share of the bonds, so a formally empty shell has one too.", "Energies are from the Fermi level, and states are counted down to −12 eV, or −17 for Ba 5p. A shell may have gaps between its marks, so its centre is a mean and needn't be a level. Weight in a distant band can pull a mark far out, and the centre too.", "Densities of states are of both spins, and are converged to about 5%, except beside narrow peaks and in dips. Those at the Fermi level are averaged over about 0.1 eV, so beside a steep edge they take in its tail.", "The rest of the states lies in shells that aren't named, such as most elements' outer s, or in no orbital, as between the atoms. Most metals' empty p shells aren't projected on, so their neighbours' counts and shares take in part of that weight.", "The empty d shells of Ba and Sr are projected on for the shares, and not for the counts.", "The d shells of Ba and Sr are wide enough to take in part of the neighbours' states, so their weight at the Fermi level can be too high.", "These states are calculated without spin–orbit coupling, which would split Ba 5p."], "structure": {"cell": {"a": 11.139, "b": 12.624, "c": 12.927, "beta": 112.97}, "sites": [["Ba", "4g", 0, 0.2628, 0], ["Ba", "4i", 0.2376, 0, 0.5785], ["Ba", "4i", 0.2373, 0, 0.9147], ["Ba", "8j", 0.0028, 0.2653, 0.6677], ["Sr", "4i", 0.2322, 0, 0.2444], ["Ag", "2a", 0, 0, 0], ["Ag", "2d", 0, 0.5, 0.5], ["Ag", "4i", 0.0014, 0, 0.331], ["Ag", "4i", 0.4955, 0, 0.1698]], "relaxed_in": "r²SCAN", "starting_structure": "a calculated one from the Alexandria database"}, "values": {"filled_shells": {"Ba 5p": {"electrons_per_atom": 6.0, "centre_eV": -14.69, "lower_mark_eV": -14.9, "upper_mark_eV": -14.4}, "Ag 4d": {"electrons_per_atom": 9.9, "centre_eV": -5.03, "lower_mark_eV": -5.3, "upper_mark_eV": -4.7}}, "states_at_the_fermi_level_per_eV_per_atom": 0.97, "mean_states_per_eV_per_atom_in_ranges_from_the_fermi_level": {"−1.5 to 0 eV": 0.66, "−0.3 to 0 eV": 0.82, "0 to 0.3 eV": 1.0, "0 to 1.5 eV": 1.3}, "shares_at_the_fermi_level_percent": {"Ba 5d": 69, "Sr 4d": 9, "Ag 4d": 1, "the rest": 21}, "states_at_the_fermi_level_per_eV_per_atom_of_its_element": {"Ba 5d": 1.2, "Sr 4d": 0.8, "Ag 4d": 0.033}}, "ground_state": {"method": "r²SCAN", "program": "our DFT code", "energy_above_hull_meV_per_atom": 89, "magnetic_order": "none"}, "notes_on_the_results": {"notes": ["Within 1.5 eV of the Fermi level the density of states, per eV and atom and averaged over about 0.1 eV, is highest (1.65) at +1.25 eV. Within 1.5 eV of the Fermi level it is lowest (0.088) at the lower end of that range."]}, "run_times": {"this_property": ["Our DFT code, r²SCAN single point with density of states, 2 runs (18 atoms, 75 k-points, 486-point k-mesh for the density of states): 3.0 to 4.2 min each on 16 vCPUs (Intel Xeon).", "Of these, the runs added for the analysis of the shells (methods run: r²SCAN) used 68 vCPU-minutes.", "Of these, the runs added for the analysis of the Fermi level (methods run: r²SCAN) used 47 vCPU-minutes.", "A calculation may also rest on runs that weren't added for it."]}}